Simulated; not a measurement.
{"formula": "Ta2O5", "space_group": "C2/c", "property": "point defect", "of": {"defect": "interstitial Fe"}, "method": {"name": "HSE06 supercell at one k-point, with the atoms relaxed from where r²SCAN left them after a search in PBEsol, and corrected for its size, with r²SCAN's changes of energy in a larger supercell of 168 atoms", "program": "VASP 6.6.1, with our DFT code for the band gap and the permittivities, and pydefect 0.10.1 for the correction", "known_error": "Twelve levels of V to Ni in five semiconductors, none an oxide or halide, lay 0.2 eV too near the valence band on average and up to 0.75; those tests had no larger supercell and no relaxation in the hybrid. This method failed a later check on impurities of many sorts, though it would have passed without the cases in Ge. It missed 11 of 52 measured levels, and we allowed at most a fifth. With each missed one put at a band edge, it was off by 17% of the gap on average, and a guess of mid-gap by 24%. That leaves out 54 more, which it hadn't settled or hadn't been run for. Of the 33 in hosts other than Ge it missed 2, and was off by 9%, against that guess's 24%."}, "notes": ["Only its likeliest places were calculated, so a lower one may have been missed. Only the nearest neighbours are listed, so longer bonds may be left out.", "In such a compound of Ta, HSE06's gap may be too wide as well as too narrow, and the levels' depths err with it.", "The remaining notes are on the crystal's structure and ground state.", "In a wide-gap oxide of Ti, V, Nb, Ta, Mo or W, the gap in r²SCAN is typically 0 to 15% below the measured edge of absorption, by our tests."], "caution": "Some of these results are doubtful; see the notes after them.", "structure": {"cell": {"a": 12.82, "b": 4.867, "c": 5.534, "beta": 103.83}, "sites": [["Ta", "8f", 0.1403, 0.2463, 0.2653], ["O", "4e", 0, 0.1032, 0.25], ["O", "8f", 0.1103, 0.4452, 0.975], ["O", "8f", 0.2049, 0.0707, 0.6276]], "relaxed_in": "r²SCAN", "starting_structure": "a calculated one from the Open Quantum Materials Database"}, "values": {"host_band_gap_eV": 4.7, "stable_charges": [4, 3, 2, 1, 0], "further_charges_may_be_stable": true, "transition_levels": [{"charges": "+4/+3", "above_valence_band_eV": 0.26, "below_conduction_band_eV": 4.44}, {"charges": "+3/+2", "above_valence_band_eV": 2.53, "below_conduction_band_eV": 2.17}, {"charges": "+2/+1", "above_valence_band_eV": 4.04, "below_conduction_band_eV": 0.66}, {"charges": "+1/0", "above_valence_band_eV": 4.4, "below_conduction_band_eV": 0.3}]}, "ground_state": {"method": "r²SCAN", "program": "our DFT code", "energy_above_hull_meV_per_atom": 0, "magnetic_order": "none"}, "notes_on_the_results": {"notes": ["Charges from +4 to 0 were calculated, in a supercell of 70 atoms whose images lie 9.7 Å apart. There, at one mean-value k-point, away from Γ, VASP relaxed about 43 defect structures with PBEsol, and then, with r²SCAN, the best at each charge that the defect held. A relaxation stops, often at its first step in the second functional, once it is predicted to gain under 4 meV more in the first or 8 meV in the second, and that gain is counted. One that runs out of steps may have up to 50 meV left. The size correction (after Kumagai and Oba) uses a static permittivity of 20 to 47 by axis.", "VASP then relaxed the perfect cell and six of the defect's structures in HSE06, on the same lattice. The perfect cell's atoms moved by up to 0.04 Å, which gained 0.08 eV, and the defect's structures were given the same moves beforehand. The valence-band top is the perfect cell's highest level, moved by r²SCAN's step from its k-point to the true top. The gap of 4.70 eV is HSE06's by our DFT code on r²SCAN's structure, plus the 0.01 eV by which relaxing widened it at the cell's k-point. These values leave out spin–orbit coupling, which narrows the ground state's gap by 0.04 eV.", "With r²SCAN, VASP also relaxed the states that are stable or nearly so in a larger supercell, of 168 atoms whose images lie 12.8 Å apart, and corrected them likewise. That changed their energies by +0.27 eV at +4, +0.10 eV at +3, +0.06 eV at +2, −0.01 eV at +1 and +0.02 eV at 0. HSE06 wasn't run in that cell, and its energies at those charges are given the same changes. A still larger cell might move a level by up to as much again, either way.", "As the Fermi level rises through the gap, the defect's charge goes from +4 to +3, then +2, then +1, then 0. (+4/+3) lies 0.26 eV above the valence-band top and 4.44 eV below the conduction-band bottom. (+3/+2) lies 2.53 eV above the valence-band top and 2.17 eV below the conduction-band bottom. (+2/+1) lies 4.04 eV above the valence-band top and 0.66 eV below the conduction-band bottom. (+1/0) lies 4.40 eV above the valence-band top and 0.30 eV below the conduction-band bottom. No negative state was found to be stable in the gap.", "At a charge of +2, with four unpaired electrons and 92% of the atoms' spin on one Fe, it has 6 O at 1.97 to 2.27 Å. At a charge of +1, with three unpaired electrons and 83% of the atoms' spin on one Fe, it has 6 O at 1.99 to 2.23 Å. At a charge of +3, with five unpaired electrons and 86% of the atoms' spin on one Fe, it has 6 O at 1.90 to 2.31 Å. At a charge of 0, with two unpaired electrons and 69% of the atoms' spin on one Fe, it has 6 O at 1.97 to 2.21 Å. At a charge of +4, with four unpaired electrons and 87% of the atoms' spin on one Fe, it has 6 O at 1.82 to 2.17 Å.", "The defect's own relaxation in HSE06 gained 0.03 eV at +4, 0.02 eV at +3, 0.02 eV at +2, 0.01 eV at +1 and 0.04 eV at 0.", "No figures are given for its capture of a hole at a charge of +2, since the runs don't settle how much energy the atoms then give to phonons.", "Where Fe has a partly filled d or f shell, its levels are less sure, since its starting structures and spins come from semilocal functionals, and a hybrid too can misplace such a shell. No run was made at a negative charge, since the search stops where PBEsol shows no level of the defect's own for more electrons, so such a state isn't ruled out. That near the valence-band top, and at so high a charge, (+4/+3) may not lie in the gap at all, given the error of the correction for the cell's size."]}, "run_times": {"this_property": ["Our DFT code, r²SCAN single point (14 atoms, 60 k-points): 4 s on 4 vCPUs (AMD EPYC).", "Our DFT code, HSE06 single point with band energies (14 atoms, 36 k-points, bands at 7 k-points): 61 s on 16 vCPUs (AMD EPYC).", "Our DFT code, r²SCAN single point with band energies (14 atoms, 120 k-points, bands at 4 k-points): 8 s on 4 vCPUs (AMD EPYC).", "Our DFT code, r²SCAN DFPT Γ-point phonons, permittivity and Born charges with their ground state (14 atoms, 60 k-points, further k-points of its own for the field's response): 23 s on 16 vCPUs (AMD EPYC).", "pydefect, finite-size charge corrections, 51 runs: 2 to 5 s each on 4 vCPUs (AMD EPYC), summing to 2.2 min.", "Its runs, timed or not, include those on the perfect crystal, and the semilocal search for the defect's structures."]}}